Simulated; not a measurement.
{"formula": "Sc3RuRh2Al3", "space_group": "P-62m", "property": "orbital make-up of the electronic states", "method": {"name": "r²SCAN, with Löwdin's projections of the states", "program": "our DFT code", "known_error": "In our tests on 61 crystals, our DFT code and VASP agreed within 0.05 eV on a centre and 1 point on a share nine times in ten, but another choice of orbitals often changes a share by 10 to 60% of itself, and typically moves a centre by 0.1 eV, or by 0.3 for an early metal's d and 0.7 for a metal's p."}, "notes": ["Our DFT code projects the states on free atoms' orbitals, made orthogonal by Löwdin's method, and our own script averages over energy, so counts and shares are approximate.", "A shell's centre is the mean energy of the middle 80% of its filled states, over all its element's atoms, and its marks are the means around their 10% and 90% points. Its count includes its share of the bonds, so a formally empty shell has one too.", "Energies are from the Fermi level, and states are counted down to −12 eV, or −17 for Sc 3d and Al 3p. A shell may have gaps between its marks, so its centre is a mean and needn't be a level. Weight in a distant band can pull a mark far out, and the centre too.", "Densities of states are of both spins, and are converged to about 5%, except beside narrow peaks and in dips. Those at the Fermi level are averaged over about 0.1 eV, so beside a steep edge they take in its tail.", "The rest of the states lies in shells that aren't named, such as most elements' outer s, or in no orbital, as between the atoms. Most metals' empty p shells aren't projected on, so their neighbours' counts and shares take in part of that weight.", "The d shell of Sc is wide enough to take in part of the neighbours' states, so its weight in the filled states and at the Fermi level can be too high."], "structure": {"cell": {"a": 7.272, "c": 3.286}, "sites": [["Sc", "3f", 0.396, 0, 0], ["Ru", "1a", 0, 0, 0], ["Rh", "2d", "1/3", "2/3", 0.5], ["Al", "3g", 0.7316, 0, 0.5]], "relaxed_in": "r²SCAN", "starting_structure": "a calculated one from the Alexandria database"}, "values": {"filled_shells": {"Sc 3d": {"electrons_per_atom": 1.8, "centre_eV": -2.19, "lower_mark_eV": -4.7, "upper_mark_eV": -0.3}, "Ru 4d": {"electrons_per_atom": 7.7, "centre_eV": -2.44, "lower_mark_eV": -4.4, "upper_mark_eV": -1.1}, "Rh 4d": {"electrons_per_atom": 8.4, "centre_eV": -2.68, "lower_mark_eV": -3.8, "upper_mark_eV": -1.6}, "Al 3p": {"electrons_per_atom": 2.2, "centre_eV": -2.91, "lower_mark_eV": -5.6, "upper_mark_eV": -0.4}}, "states_at_the_fermi_level_per_eV_per_atom": 0.74, "mean_states_per_eV_per_atom_in_ranges_from_the_fermi_level": {"−1.5 to 0 eV": 0.56, "−0.3 to 0 eV": 0.71, "0 to 0.3 eV": 0.62, "0 to 1.5 eV": 0.52}, "shares_at_the_fermi_level_percent": {"Sc 3d": 38, "Al 3p": 29, "Rh 4d": 14, "Ru 4d": 8, "the rest": 10}, "states_at_the_fermi_level_per_eV_per_atom_of_its_element": {"Sc 3d": 0.85, "Ru 4d": 0.52, "Rh 4d": 0.48, "Al 3p": 0.65}}, "ground_state": {"method": "r²SCAN", "program": "our DFT code", "energy_above_hull_meV_per_atom": 86, "magnetic_order": "none"}, "notes_on_the_results": {"notes": ["Within 1.5 eV of the Fermi level the density of states, per eV and atom and averaged over about 0.1 eV, is highest (0.87) at the lower end of that range. Within 1.5 eV of the Fermi level it is lowest (0.29) at +1.15 eV."]}, "run_times": {"this_property": ["Our DFT code, r²SCAN single point with density of states (9 atoms, 396 k-points, 2,420-point k-mesh for the density of states): 18 s on 16 vCPUs (AMD EPYC)."]}}